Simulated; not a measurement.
{"formula": "TbCrTeO6", "space_group": "P-31c", "property": "band gap", "method": {"name": "HSE06, without phonons or spin–orbit coupling, but for the values that name the coupling", "program": "our DFT code", "known_error": "In our tests on 44 magnetic insulators of 3d metals, HSE06 missed the measured gap, mostly an edge of absorption, by 0.7 eV on average, and was usually too wide."}, "notes": ["Whether the gap is direct is judged in the zone of the magnetic cell, which is twice as large as the crystal's primitive cell and folds its bands.", "Real 4f levels can lie within the gap, and absorb light below it.", "Excitations within a partly filled d shell can absorb light far below this gap.", "That is with the moments along c, and is only an estimate, since a magnet's band edges may be other states in the two methods.", "The remaining notes are on the crystal's structure and ground state.", "Tb is calculated as trivalent, with its 4f electrons held in the core, so their moment and levels are left out. Its PAW file is pslibrary's, regenerated with an added f projector that was set by agreement with VASP.", "The ground state's values with spin–orbit coupling are our DFT code's without it, plus the changes that VASP finds in r²SCAN+U, since our DFT code can't add it with our PAW files that hold 4f electrons in the core.", "r²SCAN+U can choose the wrong magnetic order, or give one to a crystal that really has none."], "caution": "The crystal's structure or ground state is in some doubt; see the notes after the results.", "values": {"band_gap_eV": 4.48, "gap_type": "indirect", "least_direct_gap_eV": 4.66, "band_gap_with_spin_orbit_eV": 4.48, "sizes_of_the_largest_moments_within_atomic_spheres_μB": {"Cr": 2.45}}, "structure": {"cell": {"a": 5.125, "c": 9.782}, "sites": [["Tb", "2b", 0, 0, 0], ["Cr", "2c", "1/3", "2/3", 0.25], ["Te", "2d", "2/3", "1/3", 0.25], ["O", "12i", 0.009, 0.3665, 0.6407]], "relaxed_in": "r²SCAN+U (U = 1 eV on Cr)", "starting_structure": "a calculated one from the Materials Project"}, "ground_state": {"method": "r²SCAN+U", "program": "our DFT code", "energy_above_hull_meV_per_atom": 0, "band_gap_eV": 3.2, "band_gap_with_spin_orbit_eV": 3.2, "magnetic_order_without_4f_moments": "antiferromagnetic"}, "notes_on_the_results": {"notes": ["Spin–orbit coupling doesn't change the gap in VASP's r²SCAN+U on this structure, and so is taken not to change HSE06's.", "The remaining notes are on the crystal's structure and ground state.", "Learned potentials relaxed some other structures of this formula and put them higher, and DFT didn't calculate them, so one may still be lower.", "Tb's filled 4f level can really lie above the anions' bands, and narrow the gap greatly. Tb₂O₃'s measured optical gap is 3.8 eV (quoted by Gillen et al., arXiv:1208.0503), while in our test HSE06 gave 5.1 with Tb's 4f shell frozen."]}, "run_times": {"this_property": ["Our DFT code, HSE06 single point with band energies (36 atoms, 18 k-points, bands at 6 k-points, spin-polarised): 16 min on 16 vCPUs (AMD EPYC)."]}}